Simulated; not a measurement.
{"formula": "YCd", "space_group": "Pm-3m", "property": "surface energy and work function", "of": {"face": "(1 0 0)", "terminations": ["Y, with Cd at 1.87 Å beneath it as cut", "Cd, with Y at 1.87 Å beneath it as cut"]}, "method": {"name": "r²SCAN on a slab", "program": "dft", "known_error": "In our r²SCAN tests, work functions were 0.2 eV too low on average and up to 0.7 (37 faces of 16 crystals), and five elements' mean surface energies within 21% of measurement; compounds' are untested."}, "notes": ["The surface stress is rough: in our test on one face of a metal, it went from 0.8 to 1.9 N/m with the mesh and the thickness.", "The cut breaks 28.6 Y–Cd (3.24 Å), 7.2 Cd–Cd (3.74 Å) and 7.2 Y–Y (3.74 Å) bonds per nm², for the two new faces together.", "The slab's two sides differ, so its energy and stress are their means, and any pair of numbers is in the order of the terminations.", "The slab is bare and stoichiometric. A learned potential (PET-OMat) chose its cut and starting positions, from which r²SCAN relaxed it, with its middle held. A reconstruction may have been missed, and no other thickness was tried."], "values": {"mean_surface_energy_J_per_m2": 1.25, "work_function_eV": [3.04, 4.03], "mean_tensile_surface_stress_averaged_over_directions_N_per_m": 1.1, "outer_atoms_move_out_from_slab_middle_A": [{"Y": -0.11}, {"Cd": -0.01}]}, "structure": {"cell": {"a": 3.737}, "sites": [["Y", "1a", 0, 0, 0], ["Cd", "1b", 0.5, 0.5, 0.5]], "relaxed_in": "r²SCAN", "starting_structure": "a measured one from the Crystallography Open Database", "slab": {"atoms": 8, "thickness_A": 14.9, "surface_cell": {"a": 3.74, "b": 3.74, "gamma": 90.0}}}, "ground_state": {"method": "r²SCAN", "program": "dft", "energy_above_hull_meV_per_atom": 0, "magnetic_order": "none"}, "run_times": {"this_property": ["The learned potential PET-OMat, first guess at the structure, which DFT may not use (2 atoms): 8 s on 4 vCPUs (AMD EPYC).", "The learned potential PET-OMat, screening and relaxations of candidate slabs, 3 runs (at most 112 atoms): from 17 s (1 face) to 33 s (7 faces) on 16 vCPUs, summing to 71 s.", "r²SCAN relaxation in a fixed cell, 2 runs (cell with vacuum, 4 steps): 26 s (12 atoms, 70 k-points) and 38 s (8 atoms, 100 k-points) on 4 vCPUs.", "r²SCAN relaxation in a fixed cell, 2 runs (cell with vacuum): 9 s (14 atoms, 49 k-points, 4 steps) and 36 s (28 atoms, 28 k-points, 5 steps) on 16 vCPUs (AMD EPYC).", "r²SCAN single point, 2 runs (cell with vacuum): 14 s (12 atoms, 165 k-points) and 1.9 min (28 atoms, 66 k-points) on 16 vCPUs (AMD EPYC).", "r²SCAN single point, 6 runs: from 9 s (2 atoms, 4,050 k-points) to 50 s (14 atoms, 121 k-points, cell with vacuum) on 4 vCPUs, summing to 3.3 min.", "Together these used 84 vCPU-minutes.", "These runs were for 4 cuts of its faces together."]}}